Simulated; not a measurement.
{"formula": "Ta6NbW5", "space_group": "Immm", "property": "optical response and colour of a metal", "method": {"name": "r²SCAN", "program": "dft", "known_error": "In our tests on 21 metals, its reflectance near 633 nm missed the measured one by 4 percentage points in the median, but by 19 to 28 in copper, TiN and AuAl₂, and in an earlier test by 38 in VN."}, "notes": ["The spectrum is that of independent particles, without local fields or spin–orbit coupling. The free electrons' damping isn't calculated, but taken as 0.1 eV. The transitions between bands are smeared by 0.1 eV, and their lifetimes, which would smooth peaks and dips, are left out.", "A reflectance is a flat surface's at normal incidence, and the colour is that of its mirror reflection in daylight. They and ε are means over polarisations. The film is free-standing and has that mean ε, and the sunlight is AM1.5G. The sphere is far smaller than the wavelength, and a value for a range is a mean over photon energy.", "The lowest plasmon is taken as the first energy at which ε₁ rises through zero with an ε₂ under 2, or under 5 if that zero is sharp. The strongest peak of energy loss can lie far higher. Over 8 eV ε₁ often grazes zero, so the plasmon can be many eV wide, and another zero could have counted. Its energy hasn't been tested against measurement."], "values": {"unscreened_plasma_energy_of_free_electrons_eV": 7.11, "least_unscreened_plasma_energy_over_polarisations_eV": 6.78, "polarisation_of_plasmon_and_onset": "along b", "lowest_plasmon_eV": 23.77, "interband_onset_eV": null, "reflectance_percent": {"450 nm": 49, "550 nm": 47, "633 nm": 53, "650 nm": 55}, "permittivity_at_633_nm": {"ε1": -2.9, "ε2": 15}, "interband_ε2": {"0.5 eV": 37, "0.75 eV": 16, "1 eV": 15, "1.25 eV": 17, "1.5 eV": 19, "2 eV": 14, "3 eV": 17, "5 eV": 22}, "plasmonic_quality_−ε1/ε2_at_633_nm": 0.19, "colour_CIELAB": {"L*": 75, "a*": 4, "b*": 0, "C*": 4}, "sunlight_absorbed_by_an_opaque_piece_percent": 35, "daylight_through_a_10_nm_film_percent": 28, "width_of_hyperbolic_range_eV": 0.0, "absorption_of_a_small_sphere_in_water_um2_per_um3": {"400 to 700 nm": 14, "700 to 1350 nm": 4.9}, "mean_interband_ε2_from_800_to_2500_nm": 18}, "structure": {"cell": {"a": 4.573, "b": 6.481, "c": 13.745}, "sites": [["Ta", "4g", 0, 0.2535, 0], ["Ta", "8l", 0, 0.2483, 0.3319], ["Nb", "2b", 0, 0.5, 0.5], ["W", "2c", 0.5, 0.5, 0], ["W", "4i", 0, 0, 0.1663], ["W", "4j", 0.5, 0, 0.3329]], "relaxed_in": "r²SCAN", "starting_structure": "a calculated one from the Alexandria database"}, "ground_state": {"method": "r²SCAN", "program": "dft", "energy_above_hull_meV_per_atom": 13, "magnetic_order": "none"}, "notes_on_the_results": {"notes": ["The free electrons' plasma energy is 7.11 eV (6.8 along a, 7.7 along b and 6.8 along c). The plasmon is given for light polarised along b, where the crystal conducts best. That polarisation's ε₁ first rises through zero at 2.11 eV, but with an ε₂ of 15 that is too damped to count as a plasmon. The lowest zero that is sharp, or has little loss, is the plasmon at 23.77 eV.", "Up to 8 eV, the mean ε₂ of the transitions between bands has local peaks of 19 at 1.5 eV, 18 at 3.3 eV and 23 at 5.1 eV. For light polarised along b, the ε₂ of the transitions between bands is already over 1 at 0.3 eV, the lowest energy that is looked at, so no onset is given. A clear window, in which it stays under 1 just above the plasmon, is looked for only where the plasmon lies under 5 eV.", "Between 0.5 and 5 eV, a small sphere of it in water absorbs with its most prominent peak at 4.08 eV, where its cross-section for each volume is 27 μm² per μm³ and ε is 2.5 + 13i. The sphere's plasmon needs ε₁ near −3.5 and a small ε₂."]}, "run_times": {"this_property": ["r²SCAN single point with independent-particle optics (12 atoms, 320 k-points, 160-point k-mesh for the optics, 205 bands, k·p interpolation between the k-points): 3.9 min on 4 vCPUs (AMD EPYC)."]}}